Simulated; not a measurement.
{"formula": "BaCa2O3", "space_group": "P-3m1", "property": "Seebeck coefficient against doping and temperature", "of": {"carriers": "holes"}, "method": {"name": "Boltzmann equation at a constant relaxation time, on r²SCAN's bands with spin–orbit coupling", "program": "The DFT code and BoltzTraP2 26.3.1", "known_error": "In our only tests with gaps over 1 eV in r²SCAN, on three oxides and TiCoSb, whose gaps reach 2.2 eV, it fell short of all 14 measured coefficients, typically by a third. Our checks add no k-points between the lines that a note describes, so a value can occasionally be off by several times what they show, above all where many bands cross near an edge, as in a supercell."}, "notes": ["Each mass is that of one parabolic band with as many holes and the same conductivity or Seebeck coefficient.", "The values without an axis are for grains of all orientations side by side.", "While one sign of carrier conducts, the coefficient depends on how the relaxation time changes with energy, and not on its length. The second set of values has scattering in proportion to the density of states, which in doped crystals missed measurements by more, nearly always falling short, and sometimes had the wrong sign.", "Doping only moves the Fermi level in the static crystal's bands, which is crude at 10²¹ per cm³. Phonon drag and polarons are left out, and whether the crystal can be so doped or so heated isn't calculated.", "The remaining notes are on the crystal's structure and ground state.", "The gap in r²SCAN is typically 20 to 30% too narrow, by our tests."], "caution": "Some of these results are doubtful; see the notes after them.", "structure": {"cell": {"a": 3.546, "c": 8.839}, "sites": [["Ba", "1a", 0, 0, 0], ["Ca", "2d", "1/3", "2/3", 0.3474], ["O", "1b", 0, 0, 0.5], ["O", "2d", "1/3", "2/3", 0.8047]], "relaxed_in": "r²SCAN", "starting_structure": "a calculated one from the Open Quantum Materials Database"}, "values": {"net_doping_per_cm3": [1e+18, 1e+19, 1e+20, 1e+21], "seebeck_coefficient_microvolt_per_K": {"300 K": [606, 412, 239, 125], "600 K": [780, 582, 388, 216], "900 K": [855, 657, 460, 269]}, "seebeck_coefficient_with_scattering_by_density_of_states_microvolt_per_K": {"300 K": [477, 283, 119, 17], "600 K": [632, 434, 242, 83], "900 K": [726, 528, 331, 148]}, "seebeck_coefficient_by_axis_microvolt_per_K": {"a": {"300 K": [619, 424, 246, 118], "600 K": [776, 578, 383, 209], "900 K": [850, 652, 454, 263]}, "c": {"300 K": [585, 391, 226, 141], "600 K": [null, null, null, null], "900 K": [null, null, null, null]}}, "conductivity_over_relaxation_time_1e18_per_ohm_m_s": {"300 K": [0.017, 0.17, 1.6, 14], "600 K": [0.012, 0.12, 1.2, 10], "900 K": [0.0082, 0.082, 0.81, 7.6]}, "conductivity_over_relaxation_time_by_axis_1e18_per_ohm_m_s": {"a": {"300 K": [0.016, 0.16, 1.6, 14], "600 K": [0.012, 0.12, 1.1, 10], "900 K": [0.0077, 0.077, 0.77, 7.1]}, "c": {"300 K": [0.019, 0.19, 1.7, 14], "600 K": [null, null, null, null], "900 K": [null, null, null, null]}}, "fermi_level_below_the_valence_band_top_eV": {"300 K": [-0.1, -0.04, 0.03, 0.12], "600 K": [-0.3, -0.18, -0.06, 0.07], "900 K": [-0.55, -0.37, -0.19, 0.0]}, "conductivity_mass_in_electron_masses": {"300 K": [1.6, 1.6, 1.7, 2.0], "600 K": [2.3, 2.4, 2.4, 2.7], "900 K": [3.4, 3.4, 3.5, 3.7]}, "seebeck_mass_in_electron_masses": {"300 K": [2.4, 2.5, 2.9, 4.8], "600 K": [4.6, 4.6, 4.8, 5.5], "900 K": [5.5, 5.5, 5.5, 5.7]}, "highest_power_factor_over_relaxation_time_1e10_W_per_m_K2_s": {"300 K": 22, "600 K": 49, "900 K": 55}, "doping_at_that_power_factor_per_cm3": {"300 K": 1e+21, "600 K": 1e+21, "900 K": 1e+21}, "seebeck_coefficient_at_that_power_factor_microvolt_per_K": {"300 K": 125, "600 K": 216, "900 K": 269}, "gap_of_these_bands_eV": 2.89}, "ground_state": {"method": "r²SCAN", "program": "dft", "energy_above_hull_meV_per_atom": 88, "magnetic_order": "none"}, "notes_on_the_results": {"notes": ["The bands have a gap of 2.89 eV, against a gap of 2.90 eV without spin–orbit coupling.", "Within 0.3 eV of their top, the valence bands have maxima at Γ (one valley), at Γ (one valley, 0.10 eV lower), at Γ (one valley, 0.14 eV lower) and at a point near k = (0.17, 0, 0.4) (6 valleys, 0.27 eV lower). Here k is in the reciprocal axes of the conventional cell. Valleys with a barrier of under 15 meV between them count as one. Where two bands cross, the interpolation can make the crossing look like a valley.", "The sums count the calculated bands' states within 1.2 eV of the band edges, with BoltzTraP2's limit on the Fermi function's argument (fd._FD_XMAX) set to 60. For the second set, our script finds the mean squared velocity at each energy in bins of 0.005 meV, on up to eight randomly shifted k-meshes.", "BoltzTraP2 interpolated the bands from 403 k-points that symmetry leaves distinct, and misses further points near the edges by about 5 meV. The crystal's lattice planes lie up to 8.8 Å apart, so each k-point near a band edge was put on a line of 20 across the zone, at right angles to those planes. As a check, the sums were repeated with lines of half as many, and with a Fourier series that is smoother from one line to the next, each time with other random shifts. That changes the given tables of Seebeck coefficients and conductivities by 5% or less, with a coefficient's size taken as at least 86 μV/K and at most 500. Any that it changes by over 5%, or doesn't give, is null, as is an axis's coefficient wherever its conductivity is. So is any mass or power factor that rests on one, or itself changes by over 10%, or whose best doping isn't settled.", "The highest power factor is sought among the dopings of 10¹⁷ to 10²¹ per cm³ that give the coefficient the carriers' own sign, and leave the Fermi level within 0.5 eV of the gap. At 300, 600 and 900 K it is still rising at one of those limits."]}, "run_times": {"this_property": ["r²SCAN+SOC single point with band energies, 2 runs (6 atoms, 144 k-points): 6 s (bands at 60 k-points) and 11 s (bands at 115 k-points) on 16 vCPUs.", "r²SCAN+SOC single point with band energies (6 atoms, 144 k-points, bands at 13 k-points): 20 s on 4 vCPUs (Intel Xeon).", "r²SCAN+SOC single point with band energies, 2 runs (6 atoms, 144 k-points): 21 s (bands at 131 k-points) and 24 s (bands at 130 k-points) on 4 vCPUs (Intel Xeon).", "BoltzTraP2, band interpolation and Boltzmann transport, 3 runs (6 atoms, 9 bands): from 20 s (403 irreducible k-points) to 24 s (228 irreducible k-points) on 4 vCPUs (AMD EPYC), summing to 66 s.", "BoltzTraP2, band interpolation and search for valleys (6 atoms, 9 bands, 148 irreducible k-points): 5 s on 4 vCPUs (AMD EPYC).", "Together these used 14 vCPU-minutes."]}}